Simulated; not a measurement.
{"formula": "RbAuCl2", "space_group": "R-3m", "property": "Bader charges", "method": {"name": "r²SCAN+rVV10, with Bader's analysis of the density", "program": "our DFT code", "known_error": "In our tests on over 100 crystals, our DFT code's and VASP's mean charges of an element differed by 0.01 e in the median, and by about 0.3 e at most, in perchlorates, where our DFT code's match a calculation with all the electrons."}, "notes": ["A Bader charge is not an oxidation state: in a salt it's usually smaller, and in an alloy it also counts how the atoms share the space.", "Our own script averages the atoms' charges, and gives any maximum of the density on a bond between two like atoms of a non-metal or metalloid to those atoms.", "The values leave out spin–orbit coupling.", "The remaining notes are on the crystal's structure and ground state.", "In our tests on compounds of Rh, Ir, Pd, Pt or Au with oxygen or a halogen, the gap in r²SCAN+rVV10 was typically 30 to 50% narrower than HSE06's, which may itself be too wide.", "With spin–orbit coupling a gap in r²SCAN+rVV10 is usually too narrow, so it needn't be nearer the real one than the gap without."], "structure": {"cell": {"a": 5.136, "c": 21.629}, "sites": [["Rb", "3a", 0, 0, 0], ["Au", "3b", 0, 0, 0.5], ["Cl", "6c", 0, 0, 0.3952]], "relaxed_in": "r²SCAN+rVV10", "starting_structure": "a calculated one from the Alexandria database"}, "values": {"mean_charges_e": {"Rb": 0.88, "Au": 0.28, "Cl": -0.58}, "mean_basin_volumes_Å3": {"Rb": 28.4, "Au": 37.1, "Cl": 33.7}}, "ground_state": {"method": "r²SCAN+rVV10", "program": "our DFT code", "energy_above_hull_meV_per_atom": 136, "magnetic_order": "none"}, "notes_on_the_results": {"notes": ["The basins leave out 19% of the cell, where the density is under 0.001 electrons per bohr³."]}, "run_times": {"this_property": ["Our DFT code, r²SCAN+rVV10 single point with Bader charges (4 atoms, 256 k-points): 7 s on 4 vCPUs (AMD EPYC)."]}}